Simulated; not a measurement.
{"formula": "Sr2CuO2Br2", "space_group": "I4/mmm", "property": "relaxed structure and ground state", "method": {"name": "LDA", "program": "dft", "in_general": "The crystal is relaxed with density functional theory in a plane-wave PAW code, using LDA, the local density approximation, with spin. DFT starts from a learned potential's guess (PET-MAD or PET-OMat) where that lies near the starting structure, and from the starting structure too where the guess goes far. A few collinear magnetic orders are tried wherever a moment survives, and the relaxation keeps the starting symmetry unless such an order lowers it. All this is at 0 K, for perfectly ordered crystals, without zero-point energy, spin–orbit coupling, a Hubbard U or long-range dispersion forces.", "caveats": ["Its PAW files were made for PBE, and in tests two programs' LDA formation energies typically differed by 0.01 eV per atom, and by 0.02 in oxides."]}, "values": {"volume_Å3_per_atom": 18.21, "density_g_per_cm3": 5.61, "formation_energy_eV_per_atom": -2.146, "band_gap_eV": 0.0, "magnetic_order": "none"}, "structure": {"cell": {"a": 3.9, "c": 16.756}, "sites": [["Sr", "4e", 0, 0, 0.4018], ["Cu", "2a", 0, 0, 0], ["O", "4c", 0, 0.5, 0], ["Br", "4e", 0, 0, 0.1798]], "relaxed_in": "LDA", "starting_structure": "a calculated one from the Materials Project", "before_relaxation": {"space_group": "I4/mmm", "cell": {"a": 3.994, "c": 18.932}, "sites": [["Sr", "4e", 0, 0, 0.4101], ["Cu", "2a", 0, 0, 0], ["O", "4c", 0, 0.5, 0], ["Br", "4e", 0, 0, 0.1679]]}}, "notes_on_the_results": {"notes": ["Relaxed Sr₂CuO₂Br₂: space group I4/mmm, 7 atoms in the primitive cell, 18.21 Å³ per atom, 5.61 g/cm³", "Neighbours: Sr has 4 O at 2.55 Å, 5 Br (4 at 3.08 and 1 at 3.72 Å), 4 Cu at 3.21 Å and 1 Sr at 3.29 Å. Cu has 4 O at 1.95 Å and 2 Br at 3.01 Å [CuO₄Br₂ octahedron, uneven bonds]. O has 2 Cu at 1.95 Å (180° apart) and 4 Sr at 2.55 Å. Br has 1 Cu at 3.01 Å and 5 Sr (4 at 3.08 and 1 at 3.72 Å). The shortest Cu–Cu distance is 3.90 Å.", "The strongest bonds, judged by their lengths, form layers, and the shortest contact between those is Br–Br at 3.62 Å. The longer bonds between the layers, of which the shortest is Sr–Br at 3.72 Å, would make it count as three-dimensional if all were about 0.1 Å shorter, so calling it layered says little about how firmly the layers hold.", "Formation energy: −2.146 eV per atom, from fcc Sr (space group Fm-3m), fcc Cu (space group Fm-3m), O₂ molecules and solid Br₂ (space group Cmce).", "Magnetism: no moments. No lower state came from starting with parallel or opposed spins. The relaxation ended with a net 0.08 μB in its cell of 7 atoms, which counts as only a trace, so the final run had no spin.", "Band gap (LDA): none, so it is a metal. The density of states at the Fermi level, averaged over about 0.1 eV, is 0.12 per eV per atom."]}, "run_times": {"this_calculation": ["LDA single point, 8 runs: from 2 s (7 atoms, 200 k-points, light settings) to 14 s (14 atoms, 72 k-points, spin-polarised, light settings) on 4 vCPUs (AMD EPYC), summing to 56 s.", "LDA relaxation, 2 runs (7 atoms, 400 k-points, spin-polarised, 11 steps): 25 to 29 s each on 16 vCPUs (AMD EPYC).", "LDA relaxation (7 atoms, 675 k-points, 5 steps): 17 s on 4 vCPUs (AMD EPYC).", "LDA single point with band energies (7 atoms, 400 k-points, bands at 157 k-points): 8 s on 4 vCPUs (AMD EPYC).", "Together these used 20 vCPU-minutes."]}}